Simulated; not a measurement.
{"formula": "Rb3Sc2CrTe6", "space_group": "C2/m", "property": "refractive index and optical absorption", "method": {"name": "r²SCAN+rVV10 by independent particles, moved to HSE06's gap, without excitons, local fields, phonons or spin–orbit coupling", "program": "dft", "known_error": "We have no test on magnets, and in our tests on 54 other crystals with direct gaps over 1.2 eV, it missed the refractive index measured below the gap by 3% on average."}, "notes": ["In a magnet one shift for all transitions is crude, and those within an ion's own shell, which colour many such crystals, are missing. If p, d or f levels of Te form a band edge, spin–orbit coupling mixes them, which can brighten a weak or forbidden transition, though not one that parity forbids, and can shrink the spread between polarisations.", "HSE06 can open a false gap in a magnetic chalcogenide, pnictide or intermetallic compound of V, Cr, Fe, Co or Ni that is really a metal, or make a real gap far too wide: in one of our tests three times the measured one.", "The onsets share the error of HSE06's gap. In our tests on 44 magnetic insulators of 3d metals, HSE06 missed the measured gap, mostly an edge of absorption, by 0.7 eV on average, and was usually too wide.", "The remaining notes are on the crystal's structure and ground state.", "Without a U, the gap in r²SCAN+rVV10 of a compound with moments on an open d shell can be several times too narrow.", "With spin–orbit coupling a gap in r²SCAN+rVV10 is usually too narrow, so it needn't be nearer the real one than the gap without.", "r²SCAN+rVV10 can choose the wrong magnetic order, or give one to a crystal that really has none."], "caution": "Some of these results are doubtful; see the notes after them.", "structure": {"cell": {"a": 7.356, "b": 12.743, "c": 8.709, "beta": 106.39}, "sites": [["Rb", "2a", 0, 0, 0], ["Rb", "4g", 0, 0.328, 0], ["Sc", "4h", 0, 0.166, 0.5], ["Cr", "2d", 0, 0.5, 0.5], ["Te", "4i", 0.2429, 0, 0.6881], ["Te", "8j", 0.2218, 0.34, 0.6857]], "relaxed_in": "r²SCAN+rVV10", "starting_structure": "a calculated one from the Alexandria database"}, "values": {"refractive_index_at_long_wavelengths": 2.79, "electronic_permittivity": 7.76, "refractive_index_at_589_nm": 3.32, "refractive_index_at_589_nm_by_polarisation": {"perpendicular to the ab plane": 2.91, "along b": 3.5, "along a": 3.51}, "birefringence_at_long_wavelengths": 0.336, "birefringence_at_589_nm": 0.604, "abbe_number": null, "onset_of_direct_absorption_at_1_per_μm_eV": 1.34, "onset_above_band_gap_eV": 0.2, "onset_of_direct_absorption_at_10_per_μm_eV": 2.16, "direct_absorption_at_589_nm_per_μm": 6.9, "efficiency_of_an_ideal_solar_cell_0.5_μm_thick_by_direct_absorption_percent": 27.4}, "ground_state": {"method": "r²SCAN+rVV10", "program": "dft", "energy_above_hull_meV_per_atom": 18, "magnetic_order": "ferromagnetic", "kind_of_order_is_decided_in_this_method": false}, "notes_on_the_results": {"notes": ["Every transition is moved up by 0.36 eV, which makes the least direct gap 1.28 eV, as in HSE06. The band gap in HSE06 is 1.15 eV, and without phonons nothing is absorbed between the two.", "The transition across r²SCAN+rVV10's least direct gap, at Γ, is weak: its Kane energy 2|p|²/m is 0.75 eV, as a mean over polarisations. That is summed over the 2 transitions within about 0.03 eV of the lowest. The first transition at that point whose mean Kane energy is 1 eV or more lies 0.82 eV higher.", "Some polarisation reaches 1 per μm at 1.31 eV, and at 1.66 eV all of them do, a spread of 0.35 eV. The first polarisation lies at 15° from a and the last perpendicular to the ab plane, 75° apart.", "Up to 8 eV, the mean ε₂, smoothed by 0.1 eV, has peaks of 6.9 at 2.7 eV, 9.0 at 4.0 eV and 6.2 at 6.8 eV.", "Light of 589 nm lies above the direct gap, so the index there is the real part of a complex one, which we haven't tested and which can change fast with the wavelength. The mean index rises by 0.3379 from 656 to 486 nm, for an Abbe number of 6.9, which doesn't count, since the crystal absorbs at or near those wavelengths.", "Sunlight (AM1.5G) offers 42.7 mA/cm² above the band gap of 1.15 eV, of which a film 500 nm thick on a mirror, with no reflection at its front, absorbs 35.1 by direct transitions. With only the radiative loss of a perfect absorber with that gap, a film's efficiency would be 27.4%.", "Spin–orbit coupling, which is left out, narrows the band gap by an estimated 0.28 eV, and may move the onsets by as much. The absorption at 589 nm could then be much stronger.", "The remaining notes are on the crystal's structure and ground state.", "The magnetic order is undecided, since the lowest states are too close to rank with confidence.", "The gap depends on the order: in r²SCAN+rVV10 and on the same k-points, another state, with opposed spins and no net moment, has a gap that is 0.07 eV wider."]}, "run_times": {"this_property": ["HSE06 single point with band energies, 2 runs (12 atoms, 3×3×3 k-mesh, bands at 6 k-points, spin-polarised): 33 s to 1.8 min each on 16 vCPUs.", "PBEsol+U single point, 6 runs (12 atoms, 8 k-points, spin-polarised): 11 to 24 s each on 4 vCPUs (Intel Xeon), summing to 97 s.", "PBEsol+U search for the lowest filling of the orbitals (12 atoms, 8 k-points, spin-polarised, light settings): 2.2 min on 4 vCPUs (Intel Xeon).", "r²SCAN+rVV10 single point with independent-particle optics (12 atoms, 100 k-points, 164 bands, k·p interpolation between the k-points, spin-polarised): 82 s on 16 vCPUs (Intel Xeon).", "r²SCAN+rVV10 single point with independent-particle optics (12 atoms, 100 k-points, 1 k-point for the optics, 35 empty bands, spin-polarised): 51 s on 16 vCPUs (Intel Xeon).", "Together these used 89 vCPU-minutes."]}}